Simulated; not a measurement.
{"formula": "KTl2Sb", "space_group": "Cmcm", "property": "Mössbauer parameters", "of": {"nucleus": "121Sb"}, "method": {"name": "r²SCAN+rVV10", "program": "dft", "known_error": "In our tests its isomer shifts missed 16 measured ones by 0.5 mm/s on average, and its quadrupole couplings missed 83 measured ones of various elements, three of them Sb's, by 10% in the median."}, "notes": ["The parameters are for atoms at rest. Velocities are for the γ ray of 37.13 keV. The coupling is eQVzz, for the ground level's tabulated quadrupole moment Q of −543 mb (Stone, IAEA, INDC(NDS)-0833, 2021).", "The isomer shift is against InSb, from the density at the nucleus by a straight line that is fitted to the measured shifts of 16 sites. In our tests that line put InSb itself at +0.47 mm/s, and not at zero. How well it ranks similar crystals hasn't been tested.", "Spin–orbit coupling is left out, which can move the gradients at and beside Tl and Sb. In our tests it moved some heavy elements' by next to nothing, and Bi's in Bi₂Se₃ by over half."], "caution": "The crystal's structure or ground state is in some doubt; see the notes after the results.", "structure": {"cell": {"a": 4.795, "b": 12.356, "c": 9.104}, "sites": [["K", "4c", 0, 0.0706, 0.25], ["Tl", "8f", 0, 0.3657, 0.0467], ["Sb", "4c", 0, 0.7848, 0.25]], "relaxed_in": "r²SCAN+rVV10", "starting_structure": "a calculated one from the Open Quantum Materials Database"}, "values": {"sites": {"Sb": {"isomer_shift_mm_per_s": -1.23, "quadrupole_coupling_mm_per_s": 7.95, "Vzz_1e21_V_per_m2": -18.1, "asymmetry": 0.59, "Vzz_axis": "along b (towards a neighbouring K)"}}}, "ground_state": {"method": "r²SCAN+rVV10", "program": "dft", "energy_above_hull_meV_per_atom": 20, "magnetic_order": "none"}, "notes_on_the_results": {"notes": ["By Löwdin's projections, Sb's valence shell holds 1.62 s and 3.57 p electrons, of which the p orbital along the axis of Vzz holds 1.36 electrons, and the two across it 1.10 each on average. These counts move charge from anions to cations, so they compare only between sites with like neighbours, and to about 0.03 electron. In our tests such counts followed large changes of a gradient, but not always those of about 10%. In a few test crystals an s electron was worth about −19 mm/s of shift, and a p electron +1.", "The remaining notes are on the crystal's structure and ground state.", "Learned potentials relaxed some other structures of this formula and put them higher, and DFT didn't calculate them, so one may still be lower."]}, "run_times": {"this_property": ["r²SCAN+rVV10 single point with electric field gradients, 2 runs (8 atoms): 7 s (800 k-points) and 10 s (1,470 k-points) on 16 vCPUs (AMD EPYC).", "r²SCAN+rVV10 single point (8 atoms, 384 k-points): 11 s on 16 vCPUs (Intel Xeon).", "Together these used 7.5 vCPU-minutes."]}}